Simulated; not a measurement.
{"formula": "Y(CO3)2", "space_group": "I-42d", "property": "band gap", "method": {"name": "HSE06, without phonons or spin–orbit coupling", "program": "dft", "known_error": "In our tests HSE06 and r²SCAN disagreed on which magnets are half-metals, as on Co₂MnSi and Co₂FeSi, and we have no test of one spin's gap against measurement."}, "notes": ["HSE06 exaggerates a metal's splitting of the spins, and can make a half-metal of one that really has no such gap, or no moments.", "The calculation keeps the crystal's symmetry, so it could miss a gap that needs orbitals or charges to order, or atoms to pair.", "The remaining notes are on the crystal's structure and ground state.", "Without a U, r²SCAN can turn an insulating oxide or halide with moments into a metal.", "r²SCAN can give a metal moments that are too large, or that the real one lacks, and can choose the wrong order."], "caution": "The crystal's structure or ground state is in some doubt; see the notes after the results.", "values": {"band_gap_eV": 0.0, "gap_of_one_spin_eV": 7.66, "sizes_of_the_largest_moments_within_atomic_spheres_μB": {"O": 0.14}}, "structure": {"cell": {"a": 7.811, "c": 6.809}, "sites": [["Y", "4a", 0, 0, 0], ["C", "8d", 0.3127, 0.25, 0.125], ["O", "8d", 0.1482, 0.25, 0.125], ["O", "16e", 0.1058, 0.1436, 0.7291]], "relaxed_in": "r²SCAN", "starting_structure": "a calculated one from the Alexandria database"}, "ground_state": {"method": "r²SCAN", "program": "dft", "energy_above_hull_meV_per_atom": 128, "band_gap_eV": 0.0, "magnetic_order": "ferromagnetic", "kind_of_order_is_decided_in_this_method": false}, "notes_on_the_results": {"notes": ["The bands touch, cross or nearly do, so any gap is under 0.05 eV.", "The band edges aren't followed once the gap has closed, so how far the bands overlap or have crossed is unknown.", "It is a half-metal in HSE06: the majority spin has a gap of 7.66 eV, with the Fermi level about 1.3 eV above the gap's lower edge.", "In r²SCAN it is a half-metal too.", "The remaining notes are on the crystal's structure and ground state.", "The magnetic order is undecided, since a rougher run with opposed spins, which are slight within the atomic spheres, ended near or below parallel spins and wasn't followed up."]}, "run_times": {"this_property": ["HSE06 single point with band energies (18 atoms, 5×5×5 k-mesh, bands at 8 k-points, spin-polarised): 3.2 min on 16 vCPUs (AMD EPYC 9R45)."]}}